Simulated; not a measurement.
{"formula": "Y2Mg3Pt4", "space_group": "P2_1/c", "property": "Bader charges", "method": {"name": "r²SCAN, with Bader's analysis of the density", "program": "our DFT code", "known_error": "In our tests on over 100 crystals, our DFT code's and VASP's mean charges of an element differed by 0.01 e in the median, and by about 0.3 e at most, in perchlorates, where our DFT code's match a calculation with all the electrons."}, "notes": ["A Bader charge is not an oxidation state: in a salt it's usually smaller, and in an alloy it also counts how the atoms share the space.", "Our own script averages the atoms' charges, and gives any maximum of the density on a bond between two like atoms of a non-metal or metalloid to those atoms.", "Electrons between the atoms, as in an electride, count as an atom's unless the density has a maximum there.", "The values leave out spin–orbit coupling."], "structure": {"cell": {"a": 7.252, "b": 7.247, "c": 7.108, "beta": 110.08}, "sites": [["Y", "4e", 0.3098, 0.1745, 0.4441], ["Mg", "2a", 0, 0, 0], ["Mg", "4e", 0.2444, 0.6702, 0.254], ["Pt", "4e", 0.0129, 0.1362, 0.6356], ["Pt", "4e", 0.4246, 0.538, 0.6544]], "relaxed_in": "r²SCAN", "starting_structure": "a calculated one from the Alexandria database"}, "values": {"mean_charges_e": {"Y": 1.78, "Mg": 1.59, "Pt": -2.08}, "mean_basin_volumes_Å3": {"Y": 14.9, "Mg": 5.9, "Pt": 32.0}}, "ground_state": {"method": "r²SCAN", "program": "our DFT code", "energy_above_hull_meV_per_atom": 26, "magnetic_order": "none"}, "run_times": {"this_property": ["Our DFT code, r²SCAN single point with Bader charges (18 atoms, 280 k-points): 25 s on 16 vCPUs (AMD EPYC)."]}}